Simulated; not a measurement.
{"formula": "ScHfGa4", "space_group": "Immm", "property": "optical response and colour of a metal", "method": {"name": "r²SCAN", "program": "dft", "known_error": "In our tests on 21 metals, its reflectance near 633 nm missed the measured one by 4 percentage points in the median, but by 19 to 28 in copper, TiN and AuAl₂, and in an earlier test by 38 in VN."}, "notes": ["The spectrum is that of independent particles, without local fields or spin–orbit coupling. The free electrons' damping isn't calculated, but taken as 0.1 eV. The transitions between bands are smeared by 0.1 eV, and their lifetimes, which would smooth peaks and dips, are left out.", "A reflectance is a flat surface's at normal incidence, and the colour is that of its mirror reflection in daylight. They and ε are means over polarisations. The film is free-standing and has that mean ε, and the sunlight is AM1.5G. The sphere is far smaller than the wavelength, and a value for a range is a mean over photon energy. The dip is the lowest clear local minimum from 390 to 750 nm, and its place is only rough.", "The lowest plasmon is taken as the first energy at which ε₁ rises through zero with an ε₂ under 2, or under 5 if that zero is sharp. The strongest peak of energy loss can lie far higher. Over 8 eV ε₁ often grazes zero, so the plasmon can be many eV wide, and another zero could have counted. Its energy hasn't been tested against measurement."], "values": {"unscreened_plasma_energy_of_free_electrons_eV": 4.68, "least_unscreened_plasma_energy_over_polarisations_eV": 3.51, "polarisation_of_plasmon_and_onset": "along b", "lowest_plasmon_eV": 15.66, "interband_onset_eV": null, "reflectance_percent": {"450 nm": 55, "550 nm": 51, "633 nm": 53, "650 nm": 53}, "permittivity_at_633_nm": {"ε1": 4.2, "ε2": 21}, "dip_in_reflectance": {"wavelength_nm": 570, "reflectance_percent": 51}, "interband_ε2": {"0.5 eV": 50, "0.75 eV": 36, "1 eV": 28, "1.25 eV": 26, "1.5 eV": 26, "2 eV": 21, "3 eV": 20, "5 eV": 13}, "colour_CIELAB": {"L*": 77, "a*": 1, "b*": -3, "C*": 3}, "sunlight_absorbed_by_an_opaque_piece_percent": 42, "daylight_through_a_10_nm_film_percent": 21, "width_of_hyperbolic_range_eV": 0.0, "absorption_of_a_small_sphere_in_water_um2_per_um3": {"400 to 700 nm": 11, "700 to 1350 nm": 5.0}, "mean_interband_ε2_from_800_to_2500_nm": 32}, "structure": {"cell": {"a": 4.257, "b": 6.544, "c": 7.388}, "sites": [["Sc", "2a", 0, 0, 0], ["Hf", "2d", 0.5, 0, 0.5], ["Ga", "8l", 0, 0.2535, 0.3337]], "relaxed_in": "r²SCAN", "starting_structure": "a calculated one from the Alexandria database"}, "ground_state": {"method": "r²SCAN", "program": "dft", "energy_above_hull_meV_per_atom": 66, "magnetic_order": "none"}, "notes_on_the_results": {"notes": ["The free electrons' plasma energy is 4.68 eV (3.5 along a, 6.4 along b and 3.6 along c). The plasmon is given for light polarised along b, where the crystal conducts best. That polarisation's ε₁ first rises through zero at 1.28 eV, but with an ε₂ of 26 that is too damped to count as a plasmon. The lowest zero that is sharp, or has little loss, is the plasmon at 15.66 eV.", "For light polarised along b, the ε₂ of the transitions between bands is already over 1 at 0.3 eV, the lowest energy that is looked at, so no onset is given. A clear window, in which it stays under 1 just above the plasmon, is looked for only where the plasmon lies under 5 eV.", "At 633 nm, by axis, ε is 8.2 + 22i along a, −2.3 + 20i along b and 6.7 + 22i along c. Depending on the polarisation, it reflects 51% along a, 56% along b and 51% along c, a contrast of 5 points.", "The absorption of a small sphere of it in water has no strong, clear peak between 0.5 and 5 eV, but rises to 38 μm² per μm³ by 5 eV. The sphere's plasmon needs ε₁ near −3.5 and a small ε₂.", "From 2.76 eV to 3.63 eV, ε₁ is negative for one polarisation and positive for another, and that is the widest of several such stretches. But to count as hyperbolic it has to be larger in size than ε₂ in both, and no such range is 0.05 eV wide. Within that stretch it comes nearest at 2.84 eV, where ε is 1.8 + 22i along a, −2.7 + 23i along b and 2.4 + 21i along c."]}, "run_times": {"this_property": ["r²SCAN single point with independent-particle optics (6 atoms, 576 k-points, 288-point k-mesh for the optics, 88 bands, k·p interpolation between the k-points): 78 s on 4 vCPUs (AMD EPYC)."]}}